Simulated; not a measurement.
{"formula": "EuF2", "space_group": "Fm-3m", "property": "the elastic constants, and the bulk, shear and Young's moduli, in HSE06", "method": {"name": "small strains in HSE06, starting from the crystal as relaxed in HSE06", "program": "dft", "run_in": "HSE06", "as_run": ["The DFT code strained the relaxed crystal in HSE06. Its stresses aren't corrected for its coarse k-mesh, since r²SCAN may not hold this insulator's state."], "in_general": "The crystal is relaxed in HSE06, with D3 dispersion if its ground state is in HSE06+D3 or has layers, chains or molecules, and strained slightly along each independent direction, in its magnetic order. Each cell's atoms are relaxed on a coarse k-mesh, and r²SCAN's change of stress on a fine one corrects for that, except in magnetic, correlated or nearly gapless insulators. The moduli are Hill's means at 0 K. The DFT code relaxes the crystal and each strained cell's atoms, and gives the stresses. Our own scripts combine them and fit the constants."}, "notes": ["The DFT code strained the relaxed crystal in HSE06. Its stresses aren't corrected for its coarse k-mesh, since r²SCAN may not hold this insulator's state."], "structure": {"cell": {"a": 5.859}, "sites": [["Eu", "4a", 0, 0, 0], ["F", "8c", 0.25, 0.25, 0.25]], "relaxed_in": "HSE06", "starting_structure": "a measured one from the Crystallography Open Database"}, "values": {"bulk_modulus_in_HSE06_in_GPa": 70, "shear_modulus_in_HSE06_in_GPa": 32, "Young's_modulus_in_HSE06_in_GPa": 84}, "notes_on_the_results": {"notes": ["Elastic constants in GPa (atoms relaxed under strains of about 1%, averaged over magnetic domains): C₁₁ = 119, C₁₂ = 45.0, C₄₄ = 29.4.", "A polycrystal, by Hill's mean: bulk modulus 69.6 GPa, shear modulus 32.2 GPa, Young's modulus 83.8 GPa, Poisson's ratio 0.30."]}, "run_times": {"this_calculation": ["HSE06 relaxation in a fixed cell for the elastic constants, 5 runs (6 atoms, 72 k-points, spin-polarised): from 75 s to 4.9 min (both of those: 4 steps) on 16 vCPUs (Intel Xeon), summing to 14 min."]}}